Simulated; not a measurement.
{"formula": "Ca2NiIr", "space_group": "R3m", "property": "a calculation that gave no result", "of": {"calculation": "the spins' linear response", "settings": {"transition": "Néel", "functional": "r2SCAN"}}, "method": {"name": "the spins' linear response, for the crystal as relaxed in r²SCAN+rVV10", "program": "dft"}, "caution": "The crystal's structure or ground state is in some doubt; see the notes after the results.", "structure": {"cell": {"a": 4.081, "c": 22.028}, "sites": [["Ca", "3a", 0, 0, 0], ["Ca", "3a", 0, 0, 0.1667], ["Ni", "3a", 0, 0, 0.4165], ["Ir", "3a", 0, 0, 0.7502]], "relaxed_in": "r²SCAN+rVV10", "starting_structure": "a calculated one from the Alexandria database"}, "ground_state": {"method": "r²SCAN+rVV10", "program": "dft", "energy_above_hull_meV_per_atom": 96, "magnetic_order": "antiferromagnetic", "kind_of_order_is_decided_in_this_method": false}, "notes_on_the_results": {"notes": ["The calculation in r²SCAN gave no ordering temperature. The response couldn't be completed, as happens where a moment dies on the finer mesh or the state is unstable, so there are no values.", "The remaining notes are on the crystal's structure and ground state.", "The magnetic order is undecided, since the lowest states are too close to rank with confidence. DFT often gives a metal weak moments that the real one lacks, so this one's may not be real."]}, "run_times": {"this_calculation": ["r²SCAN single point (8 atoms, 100 k-points, spin-polarised, light settings): 20 s on 4 vCPUs (Intel Xeon).", "r²SCAN single point with exchange couplings, stopped by an error (8 atoms, 432 k-points, spin-polarised): 13 min on 16 vCPUs (Intel Xeon).", "Together these used 3.4 vCPU-hours."]}}